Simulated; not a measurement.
{"formula": "U3NbSb5", "space_group": "P6_3/mcm", "property": "altermagnetism and spin splitting", "method": {"name": "r²SCAN+rVV10", "program": "dft", "known_error": "Its classing of a given order agreed with a second analysis for all 137 antiferromagnets in our tests, so it is as sure as the calculated order and structure."}, "notes": ["These values belong to the calculated collinear order, which may well not be the real one, and another order would have others.", "The values leave out spin–orbit coupling.", "The remaining notes are on the crystal's structure and ground state.", "A partly filled 5f shell has several states in r²SCAN, and a calculation can end in one that is up to 0.1 eV per atom above the lowest, with another gap and another ranking of the magnetic orders. In our tests, r²SCAN's volumes for metals with moments on uranium ran from 4% too small to 7% too large.", "The moments on uranium are the spins alone, without the orbital moment, which opposes the spin and is usually as large or larger. The real moments on uranium, and their order, may be quite different, and in many such metals they vanish.", "DFT can miss strong correlation in the 5f bands of uranium, so the real states at the Fermi level may be quite different.", "r²SCAN+rVV10 can give a metal moments that are too large, or that the real one lacks, and can choose the wrong order."], "caution": "The crystal's structure or ground state is in some doubt; see the notes after the results.", "structure": {"cell": {"a": 9.243, "c": 6.129}, "sites": [["U", "6g", 0.3834, 0, 0.25], ["Nb", "2b", 0, 0, 0], ["Sb", "4d", "1/3", "2/3", 0], ["Sb", "6g", 0.7354, 0, 0.25]], "relaxed_in": "r²SCAN+rVV10", "starting_structure": "a calculated one from the Materials Project"}, "values": {"is_altermagnet": false, "largest_spin_moment_within_a_sphere_μB": 2.54, "best_other_order_less_best_altermagnet_meV_per_magnetic_atom": -22}, "ground_state": {"method": "r²SCAN+rVV10", "program": "dft", "energy_above_hull_meV_per_atom": 0, "magnetic_order": "antiferromagnetic"}, "notes_on_the_results": {"notes": ["In the calculated order, spins are parallel out to 3.75 Å, and opposed in 1/3 of the U–U pairs at 4.69 Å and in 1/3 at 4.98 Å. The real crystal's pattern can be another.", "It isn't an altermagnet, since a translation takes one spin's atoms to the other's, which makes the two spins' bands the same at every k-point. Of the orders that were searched, the best altermagnet lies 22 meV per U higher. That compares the best order of each sort on the structure and k-points of the search's rougher runs, and so leaves out what each gains by relaxing.", "The remaining notes are on the crystal's structure and ground state.", "In its magnetic order, a distortion strains the crystal by up to 0.2% and shifts atoms by up to 0.03 Å, which is averaged out in the structure that is given.", "Spin–orbit coupling takes the ground state's density of states at the Fermi level from 0.60 to 0.73 per eV per atom."]}}